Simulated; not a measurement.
{"property": "core-level binding energies and their shifts (XPS)", "surface": "amorphous Si₃N₄ with 4.3 NH₂ and 4.3 NH per nm²", "species": "BCl3 (boron trichloride), adsorbed whole. Its B is bonded to 1 N of the surface. It accepts 2 hydrogen bonds.", "structure_from": "r²SCAN+rVV10 in our DFT code relaxed it, after a search with a learned potential. It's the lowest structure found in which the adsorbate stays whole, and its reactions, which may lead lower, weren't searched for. In that functional it lies at -1.78 eV from the clean slab and the free adsorbate.", "series": ["Core levels after adsorption of chlorinating gases on amorphous Si₃N₄ with 4.3 NH₂ and 4.3 NH per nm², changing the gas", "Core levels after adsorption of BCl3 on NHx-ended silicon nitride, changing its form and face"], "slab": "The slab was cut from a glass that learned NEP potentials quenched from the melt, and that r²SCAN+rVV10 relaxed to zero stress. Its lower part is held, and the cut bonds there are capped with H. The learned PET-MAD-S 1.6 annealed both the glass and the slab's top, and r²SCAN+rVV10 then chose among several forms. Here its cell has 31 Si, 46 N, 28 H, B and 3 Cl in all, on 1.16 nm², which makes 0.86 of the added species per nm². This is one patch of 1.2 nm² of one glass, whose sites differ from each other and from other patches'. Its top has tetrahedra that share an edge, which may be unusually reactive. The clean face is metastable, as a rearranged form of a slab of 105 atoms lies about 2.9 eV lower in r²SCAN+rVV10.", "definition": "A binding energy is the energy that takes one electron out of that atom's core shell, with the other electrons relaxed and the nuclei held, as in the main line of an X-ray photoelectron spectrum (XPS). It counts from the clean face's vacuum level, with the substrate's own lines held where they are on the clean face, as spectra are aligned in practice. A measured spectrum counts from the sample's Fermi level, and so lies several eV lower, so it's the distances between the lines here, the substrate's included, that compare with one. A shift is this line less the other, so that a positive one is a higher binding energy. Its initial-state part is the change in the depth of the shell's Kohn–Sham level without a hole, and its final-state part is the rest, which is negative where the hole is better screened. Satellites, multiplets and vibrations are left out.", "method": "Plane-wave PAW DFT in VASP 6.6.1, in r²SCAN, HSE06 and PBEsol, all on that one structure, with a cutoff of 450 eV, real-space projectors, Gaussian smearing of 0.05 eV, the Γ point, and the Coulomb kernel cut off across the vacuum. The PAW files are Si_GW, N_GW, H, B and Cl_GW. Each energy is the difference of two self-consistent total energies, with and without the hole (ΔSCF). The hole is spherical and has no spin, and the rest of the core is frozen. The runs have no spin. The electron leaves the slab. Our own classical correction turns the thin slab, with a hole in every cell, into a thick solid with one hole. It treats the hole as a charge in a layered dielectric (after Komsa and Pasquarello, Phys. Rev. Lett. 110, 095505, 2013), whose permittivity is the slab's own answer to a field in r²SCAN. With a hole the bands' fillings are held, with few or no empty bands, so VASP's warnings of too few bands and of their order are expected. The energy is minimised until a step gains under 3 meV, or for at most 16 steps (twice, if those still gain over 30), in PBEsol from the ground state's orbitals, and then in each other functional from the last one's. That aims at the state which grows out of the ground state, though where the hole pulls an empty level down, electrons can drift into it. Charges are Bader's, from critic2, and count the hole's own. They're only a rough guide to a shift, since a hole makes its atom's basin swell, and the border between two atoms of one element moves easily. So a species' gain of Bader electrons overstates what the hole draws from the slab, most of all where its atom is bonded to the surface. A bond here is a distance within about 0.4 Å of the sum of two covalent radii.", "scale": "The calculation gives only differences, so each functional is made to match one measured line of each element, which no shift depends on: B 1s at 199.98 eV in BCl3 gas (as given by Beach, 1985); Cl 2p3/2 at 207.39 eV in HCl gas (as given by Beach, 1985); N 1s at 405.52 eV in NH3 gas (as given by Jana and Herbert, 2023); Si 2p3/2 at 107.1 eV in SiH4 gas (our estimate from the 107.3 eV that Ozaki et al., 2016 give for Si 2p, which we take for the doublet's centre).", "known_errors": "Our lab check was on OH, water and small molecules on oxides, half of them on TiO₂. r²SCAN missed 14 measured shifts between two lines of one element in one sample by 0.30 eV on average, or 11% of their mean size (HSE06 by 0.31 eV and PBEsol by 0.29 eV), and by 1.1 at most, and had the right sign in 14 of the 14 of 0.2 eV or more. It missed 4 distances between lines of unlike elements by 0.34 eV on average, or 0.16% (HSE06 by 0.26 eV and PBEsol by 0.53 eV), and by 0.5 at most. That met our own marks. It had no case like this one, with such a species on this sort of substrate, so these values' errors may be larger. On the molecules by which we chose the PAW files, r²SCAN's shifts differed on average from those of all-electron PySCF, whose whole core relaxes, by 0.10 eV for B (3%; 5 molecules; 0.12 eV in the final-state part alone), 0.09 eV for Cl (3%; 7 molecules; 0.03 eV in the final-state part alone), 0.04 eV for N (1%; 8 molecules; 0.02 eV in the final-state part alone) and 0.18 eV for Si (7%; 6 molecules; 0.11 eV in the final-state part alone). In tests on a few insulators and semiconductors, a line moved by 0.03 eV on average and 0.16 at most with the holes twice as far apart, at the same coverage (21 holes, in PBEsol); by 0.03 eV on average and 0.10 at most with a thicker slab (9 holes, in PBEsol); by 0.01 eV on average and 0.08 at most with a finer k-mesh (15 holes, in PBEsol); by 0.03 eV on average and 0.13 at most with a cutoff of 600 eV and exact projectors (9 holes, in r²SCAN). Between our thin slabs of one compound, the distance of the substrate's own lines from each other varies by up to about 0.4 eV (0.7 in SrTiO₃). No shift of a surface species from a free molecule was checked against measurements, and such a one also has the error of the face's vacuum level. The lines are for this coverage, and include the field of the species in the other cells. In three PBEsol tests outside metals, a quarter of the coverage moved a line by 0.14 to 0.37 eV, or 14 to 27% of the species' change to the vacuum level. A line also depends on its structure: bonds 0.02 Å shorter moved one molecule's Hf 4f by 0.22 eV.", "substrate": {"about": "Its own lines are of a hole on one atom near the clean slab's middle, which is only 5 Å under its outermost atoms, moved by their initial-state shifts to the mean of that element's atoms there.", "binding_energy_eV": {"Si 2p3/2": {"r²SCAN": 105.23, "HSE06": 105.27, "PBEsol": 105.11}, "N 1s": {"r²SCAN": 401.02, "HSE06": 401.07, "PBEsol": 401.17}}, "standard_deviation_of_those_atoms'_levels_in_r²SCAN_eV": {"Si": 0.29, "N": 0.36}, "electronic_permittivity_in_the_slab's_middle_in_r²SCAN": 4.1, "change_of_the_vacuum_level_from_the_clean_face's_in_r²SCAN_eV": 1.49}, "lines": [{"line": "B 1s", "atom": "B1", "which_is": "B in BCl3, bonded to 3 Cl, and to N of the surface", "atoms_like_it_with_itself": 1, "bond_lengths_ang": {"Cl": [1.84, 1.87, 1.88], "surface N": [1.55]}, "height_over_the_clean_face's_outermost_heavy_atom_ang": 0.5, "binding_energy_eV": {"r²SCAN": 196.33, "HSE06": 196.23, "PBEsol": 196.37}, "shifts": [{"from": "free BCl3's B bonded to 3 Cl", "eV": {"r²SCAN": -3.65, "HSE06": -3.75, "PBEsol": -3.61}, "initial-state_part_in_r²SCAN_eV": -2.23, "final-state_part_in_r²SCAN_eV": -1.42}], "in_r²SCAN": {"bader_charge_without_and_with_the_hole_e": [2.09, 0.77], "species'_gain_of_bader_electrons_with_the_hole": 0.59, "correction_for_the_hole's_images_already_included_eV": 2.65}}, {"line": "Cl 2p3/2", "atom": "Cl2", "which_is": "Cl in BCl3, bonded to B", "atoms_like_it_with_itself": 3, "bond_lengths_ang": {"B": [1.88]}, "height_over_the_clean_face's_outermost_heavy_atom_ang": 1.0, "binding_energy_eV": {"r²SCAN": 202.86, "HSE06": 202.84, "PBEsol": 202.89}, "shifts": [{"from": "free BCl3's Cl bonded to B", "eV": {"r²SCAN": -4.02, "HSE06": -4.05, "PBEsol": -3.97}, "initial-state_part_in_r²SCAN_eV": -2.68, "final-state_part_in_r²SCAN_eV": -1.34}], "in_r²SCAN": {"bader_charge_without_and_with_the_hole_e": [-0.73, 0.03], "species'_gain_of_bader_electrons_with_the_hole": 0.13, "range_of_the_like_atoms'_initial-state_shifts_from_this_one_eV": [-0.13, 0.23], "correction_for_the_hole's_images_already_included_eV": 2.7}}, {"line": "N 1s", "atom": "N3", "which_is": "surface N bonded to H and 2 Si, and to B of the species", "atoms_like_it_with_itself": 1, "bond_lengths_ang": {"H": [1.03], "Si": [1.86, 1.86], "species B": [1.55]}, "hydrogen_bonds": ["donated to N, 2.32 Å from the H"], "height_over_the_clean_face's_outermost_heavy_atom_ang": -1.0, "binding_energy_eV": {"r²SCAN": 402.7, "HSE06": 402.78, "PBEsol": 402.75}, "shifts": [{"from": "the substrate's own line", "eV": {"r²SCAN": 1.68, "HSE06": 1.7, "PBEsol": 1.58}, "initial-state_part_in_r²SCAN_eV": 1.48, "final-state_part_in_r²SCAN_eV": 0.2}], "in_r²SCAN": {"bader_charge_without_and_with_the_hole_e": [-2.04, -1.66], "correction_for_the_hole's_images_already_included_eV": 2.42}}], "agreement_of_the_functionals": {"shifts_whose_sign_they_agree_on": 3, "shifts_whose_sign_they_disagree_on": 0, "their_mean_span": "0.11 eV, or 4% of the shifts' mean size"}, "clean_face's_top_atoms'_binding_energies_in_r²SCAN_eV": ["N bonded to 2 H and Si, 1.0 Å deep: 402.50", "N bonded to H and 2 Si, 2.2 Å deep: 401.38", "N bonded to 3 Si, 3.2 Å deep: 400.43", "N bonded to 3 Si, 3.0 Å deep: 401.13"], "structure": {"about": "In Å, with z along the outward normal. The atoms with lines are numbered, and the rest of the species and the slab's nearest atoms follow.", "cell_ang": [[10.728, 0.0, 0.0], [0.593, 10.854, 0.0], [0.0, 0.0, 21.0]], "atoms": ["B1 0.00 0.00 0.00", "Cl2 -1.09 -1.42 0.56", "N3 0.49 -0.36 -1.43", "Cl -1.05 1.55 -0.03", "Cl 1.44 0.20 1.12", "H 0.79 -1.34 -1.35", "Si -0.56 -0.29 -2.96", "Si 1.74 0.52 -2.49", "H 0.49 3.38 0.09", "N 0.50 0.88 -3.61", "H -3.14 1.92 -1.53", "H -3.50 -0.97 -0.47", "N -0.06 -1.76 -3.65", "N 2.59 -0.85 -3.18", "N -2.21 0.02 -2.94", "N 2.47 2.00 -1.97", "H -2.03 4.38 -0.89", "H 0.40 -3.91 -0.68", "N 1.03 4.03 -0.48", "Si 1.54 -1.79 -4.23", "N 1.03 -3.65 -1.41", "N -3.23 2.39 -2.42", "H 1.95 -3.49 -1.00", "N -4.12 -1.16 -1.25", "H -2.49 -3.44 -2.01"]}, "run_times": ["the ground state of a slab in VASP, in PBEsol and then r²SCAN and then HSE06, with its answer to a field (109 atoms): 647 s on 16 vCPUs (AMD EPYC).", "a core hole of a slab in VASP, in PBEsol and then r²SCAN and then HSE06, 3 runs (109 atoms): 243 to 425 s each on 16 vCPUs (AMD EPYC, Intel Xeon)."]}